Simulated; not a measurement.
{"formula": "Gd2MgGeO6", "space_group": "R-3", "property": "band gap", "method": {"name": "HSE06, without phonons or spin–orbit coupling", "program": "dft", "known_error": "In our tests on 19 crystals other than halides to which it gave over 6 eV, HSE06 missed the measured gap, mostly an edge of absorption, by 0.65 eV on average, and was usually too narrow."}, "notes": ["HSE06 with spin–orbit coupling isn't set up here for magnets.", "Coordinates of k are in the reciprocal axes of the conventional cell.", "The remaining notes are on the crystal's structure and ground state.", "r²SCAN can choose the wrong magnetic order, or give one to a crystal that really has none."], "structure": {"cell": {"a": 5.447, "c": 12.951}, "sites": [["Gd", "6c", 0, 0, 0.2544], ["Mg", "3a", 0, 0, 0], ["Ge", "3b", 0, 0, 0.5], ["O", "18f", 0.0184, 0.4265, 0.2493]], "relaxed_in": "r²SCAN", "starting_structure": "a calculated one from the Alexandria database"}, "values": {"band_gap_eV": 6.65, "gap_type": "direct", "valence_top_at": "Γ", "conduction_bottom_at": "Γ", "least_direct_gap_eV": 6.65, "band_gap_with_spin_orbit_eV": null}, "ground_state": {"method": "r²SCAN", "program": "dft", "energy_above_hull_meV_per_atom": 32, "band_gap_eV": 4.58, "magnetic_order": "antiferromagnetic"}, "notes_on_the_results": {"notes": ["The valence bands are as high at the zone-boundary point k = (0.5, 0, 0.5), to within 0.01 eV.", "The remaining notes are on the crystal's structure and ground state.", "The crystal lies 32 meV per atom above another structure of this formula, one from our own calculations in space group P2_1/c."]}, "run_times": {"this_property": ["HSE06 single point with band energies (10 atoms, 4×4×4 k-mesh, bands at 1 k-point, spin-polarised): 28 s on 16 vCPUs (Intel Xeon)."]}}